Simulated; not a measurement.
{"formula": "Sr2RhIr3Sb4", "space_group": "P-4m2", "property": "plasma frequency and Fermi velocity", "method": {"name": "r²SCAN", "program": "The DFT code and BoltzTraP2 26.3.1", "known_error": "In our tests on 28 metals, its plasma frequencies missed the measured ones by 13% in the median and were mostly too high, most of all in the magnets Fe and FeSn, at 1.7 and 2.6 times the measured."}, "notes": ["BoltzTraP2 interpolated the bands from 228 irreducible k-points. The sums over the Fermi surface are at 300 K, without spin–orbit coupling. The plasma frequency is Drude's, unscreened. All electrons are taken to have one mean free path λ, which isn't calculated. Correlations that make electrons heavier are left out.", "These are the figures of the magnetic order that is given, and can change much with that order.", "The remaining notes are on the crystal's structure and ground state.", "The magnetic orders were compared without spin–orbit coupling, which is strong on Rh, and can change which is lowest."], "caution": "The crystal's structure or ground state is in some doubt; see the notes after the results.", "structure": {"cell": {"a": 4.585, "c": 10.54}, "sites": [["Sr", "2g", 0, 0.5, 0.2495], ["Rh", "1a", 0, 0, 0], ["Ir", "1b", 0.5, 0.5, 0], ["Ir", "2g", 0, 0.5, 0.6221], ["Sb", "1c", 0.5, 0.5, 0.5], ["Sb", "1d", 0, 0, 0.5], ["Sb", "2g", 0, 0.5, 0.871]], "relaxed_in": "r²SCAN", "starting_structure": "a calculated one from the Alexandria database"}, "values": {"plasma_frequency_eV": 3.64, "rms_fermi_velocity_1e5_m_per_s": 5.15, "resistivity_times_mean_free_path_1e-16_ohm_m2": 20.4, "lowest_plasma_frequency_eV": 1.49, "highest_plasma_frequency_eV": 4.33, "resistivity_times_mean_free_path_along_best_axis_1e-16_ohm_m2": 14.4, "resistivity_times_mean_free_path_along_worst_axis_1e-16_ohm_m2": 121, "spin_polarisation_of_current_percent": 7}, "ground_state": {"method": "r²SCAN", "program": "dft", "energy_above_hull_meV_per_atom": 2, "magnetic_order": "ferromagnetic", "kind_of_order_is_decided_in_this_method": false}, "notes_on_the_results": {"notes": ["The plasma frequency is 4.33 eV in the ab plane and 1.49 along c, with a root mean square of 3.64.", "The resistivity times λ is 14.4 × 10⁻¹⁶ Ω m² in the ab plane and 121 along c, with a harmonic mean of 20.4.", "The mean plasma frequency is 2.66 eV for the majority spin and 2.48 eV for the minority spin, which add in squares. In these sums the two spins have 0.25 and 0.18 states per eV and atom, with root-mean-square velocities of 4.94 and 5.43 × 10⁵ m/s. With one relaxation time, the current's spin polarisation is 7%, in favour of the majority spin.", "The remaining notes are on the crystal's structure and ground state.", "The magnetic order is undecided, since the lowest states are too close to rank with confidence. DFT often gives a metal weak moments that the real one lacks, so this one's may not be real."]}, "run_times": {"this_property": ["r²SCAN single point with band energies, 5 runs (10 atoms, 512 k-points, spin-polarised): from 31 s (bands at 105 k-points) to 92 s (bands at 320 k-points) on 16 vCPUs (AMD EPYC), summing to 5.1 min.", "BoltzTraP2, band interpolation and Boltzmann transport, 3 runs (10 atoms, 15 bands): from 4 s (40 irreducible k-points) to 6 s (228 irreducible k-points) on 4 vCPUs (AMD EPYC), summing to 15 s.", "Together these used 83 vCPU-minutes."]}}